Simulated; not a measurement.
{"formula": "Mg3Rh4As", "space_group": "I4/mmm", "property": "relaxed structure and formation energy", "method": {"name": "r²SCAN", "program": "dft", "known_error": "On alloys and other crystals with few anions or none in our tests, it missed measured formation enthalpies by 0.05 eV per atom and volumes by 1.5% on average. Its competing phases and elements may have used any of our builds. Put on one zero, their energies agreed within 0.13 meV per atom in nine of ten, but about one magnetic run in fifty ended in another state."}, "notes": ["A learned potential took the relaxation's first steps, and DFT finished it. No distortion of lower symmetry was looked for, except any that an order of spins or orbitals brings, so the crystal may be unstable against one.", "The hull is built from a list of measured and predicted phases of these elements, in the same method. Most of those were relaxed by a learned potential and then loosely by DFT, which in a few left the potential's cell as it was.", "In our tests the cohesive energies of 22 transition metals missed by 0.4 eV per atom on average, and a compound carries its elements' errors in proportion.", "The states at the Fermi level are averaged over about 0.1 eV.", "A label such as Mg1 counts that element's sites, in the structure's order.", "The formation energy is relative to hcp Mg, fcc Rh and black As (not its usual form).", "Our list of phases has no other structure of this formula, so none was compared."], "values": {"formation_energy_eV_per_atom": -0.589, "energy_above_hull_meV_per_atom": 3, "cohesive_energy_eV_per_atom": 4.31, "band_gap_eV": 0.0, "states_at_fermi_level_per_eV_per_atom": 0.2, "unenhanced_sommerfeld_coefficient_mJ_per_K2_per_mol_of_atoms": 0.48, "density_g_per_cm3": 8.14, "volume_Å3_per_atom": 14.27, "magnetic_order": "none", "dimensions_of_bonding": 3, "is_polar": false, "nearest_neighbours_Å": {"Mg–Rh": 2.6, "Rh–As": 2.6}, "neighbours": {"Mg1": "8 Rh at 2.60 Å, 2 Mg at 3.04 Å and 4 As at 3.05 Å", "Mg2": "8 Rh (4 at 2.68 and 4 at 2.71 Å), 5 Mg (1 at 3.04 and 4 at 3.05 Å) and 1 As at 3.11 Å", "Rh": "6 Mg (2 at 2.60, 2 at 2.68 and 2 at 2.71 Å), 2 As at 2.60 Å and 5 Rh (1 at 2.91 and 4 at 3.05 Å)", "As": "8 Rh at 2.60 Å and 6 Mg (4 at 3.05 and 2 at 3.11 Å)"}, "lowest_mixture_of_other_formulas": [{"formula": "Mg5Rh6As", "space_group": "Immm", "share_of_atoms": 0.842, "formation_energy_eV_per_atom": -0.583, "structure_is_from": "Alexandria"}, {"formula": "Mg4Rh7As6", "space_group": "Im-3m", "share_of_atoms": 0.104, "formation_energy_eV_per_atom": -0.699, "structure_is_from": "the Materials Project"}, {"formula": "Rh2As", "space_group": "Fm-3m", "share_of_atoms": 0.055, "formation_energy_eV_per_atom": -0.525, "structure_is_from": "the Materials Project"}], "energy_above_that_mixture_meV_per_atom": 3}, "structure": {"cell": {"a": 4.309, "c": 12.298}, "sites": [["Mg", "2a", 0, 0, 0], ["Mg", "4e", 0, 0, 0.2474], ["Rh", "8g", 0, 0.5, 0.1184], ["As", "2b", 0, 0, 0.5]], "relaxed_in": "r²SCAN", "before_relaxation": {"source": "a calculated one from the Alexandria database", "space_group": "I4/mmm", "cell": {"a": 4.352, "c": 12.407}, "sites": [["Mg", "2a", 0, 0, 0], ["Mg", "4e", 0, 0, 0.2474], ["Rh", "8g", 0, 0.5, 0.1187], ["As", "2b", 0, 0, 0.5]]}}, "notes_on_the_results": {"notes": ["Through its 4 As, Mg1 shares edges with 4 Mg, and corners with 12 Mg (Mg–As–Mg 90 to 180°). Through its 1 As, Mg2 shares corners with 5 Mg (Mg–As–Mg 90 to 180°). That count leaves out Rh.", "The relaxed crystal is itself among the listed phases, one from Alexandria.", "No lower state came from starting with parallel spins."]}, "run_times": {"relaxation_and_ground_state": ["The learned potential PET-MAD, first guess at the structure, which DFT may not use (8 atoms): 11 s on 4 vCPUs (Intel Xeon).", "r²SCAN single point, 5 runs (8 atoms): from 6 s (256 k-points, light settings) to 14 s (72 k-points, spin-polarised) on 4 vCPUs (AMD EPYC), summing to 49 s.", "r²SCAN relaxation (8 atoms, 400 k-points, 5 steps): 19 s on 4 vCPUs (AMD EPYC).", "r²SCAN single point with band energies (8 atoms, 400 k-points, bands at 184 k-points): 17 s on 4 vCPUs (AMD EPYC).", "Together these used 6.4 vCPU-minutes."]}}